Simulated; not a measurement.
{"series": "Crystals in F-43m with 1 Au, 1+1 Li and 1 X in the primitive cell: Hall coefficients", "what_changes": "the element X, and at times its site or the structure's type", "about": "These values are gathered from the members' own records, and the series may have further members that aren't given here. A pair of members is compared in the methods that have both. The methods disagree on it if two put it in opposite orders, each by more than any stated margin, and it's otherwise too close to tell if one is within that margin. Signs are counted likewise. A percentage is null where the mean size is within the margin. Agreement between methods doesn't show that they're right.", "quantities": [{"quantity": "the mean weak-field Hall coefficient at 295 K, for equal mean free paths, in 1e-10 m³/C", "methods_and_checks": ["Plane-wave PAW DFT, on perfect crystals at zero pressure, some of which may really be disordered, or stable only at another pressure or temperature. The main method is r²SCAN. Every method takes the main one's 0 K lattice. The transport is semiclassical, and the scattering isn't calculated: all states are assumed to have equal paths. The mean is a third of the Hall tensor's trace, and is negative for electrons. Our Hall coefficients missed their lab check, which was fixed beforehand for equal paths. In 15 nonmagnetic compounds at room temperature, two of them silicides and none an aluminide, the main method's differed from the measured ones by a median 59%, with one sign wrong, and 5 of 14 elements' signs were wrong too. For equal times the compounds' differed by 57%, with no sign wrong. With the phonons' own scattering they differed by 39%, with no sign wrong, in the 14 that gave a value. Most of the measurements are of films or were read off figures, and three doubtful ones were left out. Other studies of three of our worst misses, which we looked for only afterwards, differ from those used by up to tenfold and lie nearer to ours, so these figures may overstate our errors up to twofold."], "members": [{"member": "Li2AuGa (F-43m)", "note": "In HSE06 the program warned of a possible lower state, with a gap or unpaired spins, though true metals can get that warning too. None was searched for.", "r²SCAN": 0.543, "PBEsol": 0.54, "LAK": 0.553, "HSE06": 0.555, "r²SCAN with spin–orbit coupling": 0.564}, {"member": "Li2AuGe (F-43m)", "r²SCAN": 2.0, "PBEsol": 1.95, "LAK": 2.02, "HSE06": 2.01, "r²SCAN with spin–orbit coupling": 2.15}, {"member": "Li2AuIn (F-43m)", "note": "In HSE06 the program warned of a possible lower state, with a gap or unpaired spins, though true metals can get that warning too. None was searched for.", "r²SCAN": 0.625, "PBEsol": 0.623, "LAK": 0.634, "HSE06": 0.637, "r²SCAN with spin–orbit coupling": 0.652}, {"member": "Li2AuSn (F-43m)", "r²SCAN": 2.29, "PBEsol": 2.25, "LAK": 2.32, "HSE06": 2.31, "r²SCAN with spin–orbit coupling": 2.49}, {"member": "Li2AuSb (F-43m)", "note": "In HSE06 its Fermi surface is small, so a slight shift of its bands or slight doping could change these values greatly. Its lattice has imaginary harmonic phonons at 295 K in r²SCAN, PBEsol and RPBE, of up to 3.4i meV. Whether the real crystal keeps this structure wasn't calculated. In r²SCAN its bands' parts of the mean Hall coefficient for equal paths nearly cancel, so unequal scattering could change even its sign. In HSE06 the Hall tensor's terms change sharply with energy, which our row of energies may not resolve, so at 295 K it may be 10% off or more.", "r²SCAN": -43.8, "PBEsol": -16.8, "LAK": -47.1, "HSE06": -124.0, "r²SCAN with spin–orbit coupling": -95.1}, {"member": "Li2AuTl (F-43m)", "note": "In HSE06 the program warned of a possible lower state, with a gap or unpaired spins, though true metals can get that warning too. None was searched for. Its lattice has imaginary harmonic phonons at 295 K in r²SCAN, PBEsol and RPBE, of up to 3.5i meV. Whether the real crystal keeps this structure wasn't calculated.", "r²SCAN": 0.596, "PBEsol": 0.597, "LAK": 0.588, "HSE06": 0.614, "r²SCAN with spin–orbit coupling": 0.637}, {"member": "Li2AuBi (F-43m)", "note": "Its lattice has imaginary harmonic phonons at 295 K in r²SCAN, PBEsol and RPBE, of up to 3.9i meV. Whether the real crystal keeps this structure wasn't calculated. In r²SCAN its bands' parts of the mean Hall coefficient for equal paths nearly cancel, so unequal scattering could change even its sign.", "r²SCAN": -7.92, "PBEsol": -5.01, "LAK": -8.54, "HSE06": -10.7, "r²SCAN with spin–orbit coupling": -34.7}], "agreement": {"margin": 0.05, "all methods": {"on_each_member's_sign": {"agree": 7, "disagree": 0}, "on_each_pair's_order": {"agree": 19, "disagree": 0, "too_close_to_tell": 2}}, "PBEsol against r²SCAN": {"on_each_member's_sign": {"agree": 7, "disagree": 0}, "on_each_pair's_order": {"agree": 20, "disagree": 0, "too_close_to_tell": 1}, "mean_difference": 4.26, "mean_absolute_difference_as_percent_of_the_mean_size": 51.9, "mean_absolute_difference_in_changes_between_members_as_percent_of_their_mean_size": 55.0}, "LAK against r²SCAN": {"on_each_member's_sign": {"agree": 7, "disagree": 0}, "on_each_pair's_order": {"agree": 19, "disagree": 0, "too_close_to_tell": 2}, "mean_difference": -0.551, "mean_absolute_difference_as_percent_of_the_mean_size": 6.9, "mean_absolute_difference_in_changes_between_members_as_percent_of_their_mean_size": 7.1}, "HSE06 against r²SCAN": {"on_each_member's_sign": {"agree": 7, "disagree": 0}, "on_each_pair's_order": {"agree": 20, "disagree": 0, "too_close_to_tell": 1}, "mean_difference": -11.8, "mean_absolute_difference_as_percent_of_the_mean_size": 143.8, "mean_absolute_difference_in_changes_between_members_as_percent_of_their_mean_size": 155.7}, "r²SCAN with spin–orbit coupling against r²SCAN": {"on_each_member's_sign": {"agree": 7, "disagree": 0}, "on_each_pair's_order": {"agree": 20, "disagree": 0, "too_close_to_tell": 1}, "mean_difference": -11.1, "mean_absolute_difference_as_percent_of_the_mean_size": 135.9, "mean_absolute_difference_in_changes_between_members_as_percent_of_their_mean_size": 131.7}}}, {"quantity": "the mean weak-field Hall coefficient at 295 K, for equal relaxation times, in 1e-10 m³/C", "methods_and_checks": ["Plane-wave PAW DFT, on perfect crystals at zero pressure, some of which may really be disordered, or stable only at another pressure or temperature. The main method is r²SCAN. Every method takes the main one's 0 K lattice. The transport is semiclassical, and the scattering isn't calculated: all states are assumed to have equal times. The mean is a third of the Hall tensor's trace, and is negative for electrons. Our Hall coefficients missed their lab check, which was fixed beforehand for equal paths. In 15 nonmagnetic compounds at room temperature, two of them silicides and none an aluminide, the main method's differed from the measured ones by a median 59%, with one sign wrong, and 5 of 14 elements' signs were wrong too. For equal times the compounds' differed by 57%, with no sign wrong. With the phonons' own scattering they differed by 39%, with no sign wrong, in the 14 that gave a value. Most of the measurements are of films or were read off figures, and three doubtful ones were left out. Other studies of three of our worst misses, which we looked for only afterwards, differ from those used by up to tenfold and lie nearer to ours, so these figures may overstate our errors up to twofold."], "members": [{"member": "Li2AuGa (F-43m)", "note": "In HSE06 the program warned of a possible lower state, with a gap or unpaired spins, though true metals can get that warning too. None was searched for.", "r²SCAN": 1.07, "PBEsol": 1.06, "LAK": 1.04, "HSE06": 1.02, "r²SCAN with spin–orbit coupling": 1.03}, {"member": "Li2AuGe (F-43m)", "r²SCAN": 1.9, "PBEsol": 1.9, "LAK": 1.91, "HSE06": 1.89, "r²SCAN with spin–orbit coupling": 1.99}, {"member": "Li2AuIn (F-43m)", "note": "In HSE06 the program warned of a possible lower state, with a gap or unpaired spins, though true metals can get that warning too. None was searched for.", "r²SCAN": 1.25, "PBEsol": 1.25, "LAK": 1.2, "HSE06": 1.18, "r²SCAN with spin–orbit coupling": 1.16}, {"member": "Li2AuSn (F-43m)", "r²SCAN": 2.22, "PBEsol": 2.23, "LAK": 2.21, "HSE06": 2.18, "r²SCAN with spin–orbit coupling": 2.28}, {"member": "Li2AuSb (F-43m)", "note": "In HSE06 its Fermi surface is small, so a slight shift of its bands or slight doping could change these values greatly. Its lattice has imaginary harmonic phonons at 295 K in r²SCAN, PBEsol and RPBE, of up to 3.4i meV. Whether the real crystal keeps this structure wasn't calculated. In r²SCAN its bands' parts of the mean Hall coefficient for equal paths nearly cancel, so unequal scattering could change even its sign. In HSE06 the Hall tensor's terms change sharply with energy, which our row of energies may not resolve, so at 295 K it may be 10% off or more.", "r²SCAN": -8.03, "PBEsol": -7.99, "LAK": 4.61, "HSE06": 4.5, "r²SCAN with spin–orbit coupling": -73.4}, {"member": "Li2AuTl (F-43m)", "note": "In HSE06 the program warned of a possible lower state, with a gap or unpaired spins, though true metals can get that warning too. None was searched for. Its lattice has imaginary harmonic phonons at 295 K in r²SCAN, PBEsol and RPBE, of up to 3.5i meV. Whether the real crystal keeps this structure wasn't calculated.", "r²SCAN": 1.28, "PBEsol": 1.24, "LAK": 1.26, "HSE06": 1.27, "r²SCAN with spin–orbit coupling": 1.18}, {"member": "Li2AuBi (F-43m)", "note": "Its lattice has imaginary harmonic phonons at 295 K in r²SCAN, PBEsol and RPBE, of up to 3.9i meV. Whether the real crystal keeps this structure wasn't calculated. In r²SCAN its bands' parts of the mean Hall coefficient for equal paths nearly cancel, so unequal scattering could change even its sign.", "r²SCAN": -8.99, "PBEsol": -4.56, "LAK": -9.78, "HSE06": -11.4, "r²SCAN with spin–orbit coupling": -42.8}], "agreement": {"margin": 0.05, "all methods": {"on_each_member's_sign": {"agree": 6, "disagree": 1}, "on_each_pair's_order": {"agree": 14, "disagree": 6, "too_close_to_tell": 1}}, "PBEsol against r²SCAN": {"on_each_member's_sign": {"agree": 7, "disagree": 0}, "on_each_pair's_order": {"agree": 19, "disagree": 1, "too_close_to_tell": 1}, "mean_difference": 0.633, "mean_absolute_difference_as_percent_of_the_mean_size": 18.3, "mean_absolute_difference_in_changes_between_members_as_percent_of_their_mean_size": 25.2}, "LAK against r²SCAN": {"on_each_member's_sign": {"agree": 6, "disagree": 1}, "on_each_pair's_order": {"agree": 15, "disagree": 5, "too_close_to_tell": 1}, "mean_difference": 1.68, "mean_absolute_difference_as_percent_of_the_mean_size": 54.8, "mean_absolute_difference_in_changes_between_members_as_percent_of_their_mean_size": 75.3}, "HSE06 against r²SCAN": {"on_each_member's_sign": {"agree": 6, "disagree": 1}, "on_each_pair's_order": {"agree": 15, "disagree": 5, "too_close_to_tell": 1}, "mean_difference": 1.42, "mean_absolute_difference_as_percent_of_the_mean_size": 61.1, "mean_absolute_difference_in_changes_between_members_as_percent_of_their_mean_size": 83.8}, "r²SCAN with spin–orbit coupling against r²SCAN": {"on_each_member's_sign": {"agree": 7, "disagree": 0}, "on_each_pair's_order": {"agree": 19, "disagree": 1, "too_close_to_tell": 1}, "mean_difference": -14.2, "mean_absolute_difference_as_percent_of_the_mean_size": 402.4, "mean_absolute_difference_in_changes_between_members_as_percent_of_their_mean_size": 492.0}}}, {"quantity": "the mean weak-field Hall coefficient at 295 K, for the phonons' own scattering, in 1e-10 m³/C", "methods_and_checks": ["Plane-wave PAW DFT, on perfect crystals at zero pressure, some of which may really be disordered, or stable only at another pressure or temperature. The main method is r²SCAN. The linearised Boltzmann equation was solved at 295 K, at each functional's own 0 K lattice and without spin–orbit coupling, with harmonic phonons and their couplings from density-functional perturbation theory. It leaves out thermal expansion, anharmonicity, defects and all other scattering. The mean is a third of the Hall tensor's trace, and is negative for electrons. Our Hall coefficients missed their lab check, which was fixed beforehand for equal paths. In 15 nonmagnetic compounds at room temperature, two of them silicides and none an aluminide, the main method's differed from the measured ones by a median 59%, with one sign wrong, and 5 of 14 elements' signs were wrong too. For equal times the compounds' differed by 57%, with no sign wrong. With the phonons' own scattering they differed by 39%, with no sign wrong, in the 14 that gave a value. Most of the measurements are of films or were read off figures, and three doubtful ones were left out. Other studies of three of our worst misses, which we looked for only afterwards, differ from those used by up to tenfold and lie nearer to ours, so these figures may overstate our errors up to twofold."], "members": [{"member": "Li2AuGa (F-43m)", "note": "In HSE06 the program warned of a possible lower state, with a gap or unpaired spins, though true metals can get that warning too. None was searched for.", "r²SCAN": 1.15, "PBEsol": 1.12, "RPBE": 1.17}, {"member": "Li2AuGe (F-43m)", "r²SCAN": 1.88, "PBEsol": 1.86, "RPBE": 2.05}, {"member": "Li2AuIn (F-43m)", "note": "In HSE06 the program warned of a possible lower state, with a gap or unpaired spins, though true metals can get that warning too. None was searched for. In RPBE the program warned that its phonons hadn't converged with their meshes.", "r²SCAN": 1.4, "PBEsol": 1.38, "RPBE": 1.42}, {"member": "Li2AuSn (F-43m)", "r²SCAN": 2.29, "PBEsol": 2.25, "RPBE": 2.38}, {"member": "Li2AuSb (F-43m)", "note": "In HSE06 its Fermi surface is small, so a slight shift of its bands or slight doping could change these values greatly. Its lattice has imaginary harmonic phonons at 295 K in r²SCAN, PBEsol and RPBE, of up to 3.4i meV. Whether the real crystal keeps this structure wasn't calculated. There's no value in r²SCAN, PBEsol and RPBE."}, {"member": "Li2AuTl (F-43m)", "note": "In HSE06 the program warned of a possible lower state, with a gap or unpaired spins, though true metals can get that warning too. None was searched for. Its lattice has imaginary harmonic phonons at 295 K in r²SCAN, PBEsol and RPBE, of up to 3.5i meV. Whether the real crystal keeps this structure wasn't calculated. There's no value in r²SCAN, PBEsol and RPBE."}, {"member": "Li2AuBi (F-43m)", "note": "Its lattice has imaginary harmonic phonons at 295 K in r²SCAN, PBEsol and RPBE, of up to 3.9i meV. Whether the real crystal keeps this structure wasn't calculated. There's no value in r²SCAN, PBEsol and RPBE."}], "agreement": {"margin": 0.05, "all methods": {"on_each_member's_sign": {"agree": 4, "disagree": 0}, "on_each_pair's_order": {"agree": 6, "disagree": 0}}, "PBEsol against r²SCAN": {"on_each_member's_sign": {"agree": 4, "disagree": 0}, "on_each_pair's_order": {"agree": 6, "disagree": 0}, "mean_difference": -0.0275, "mean_absolute_difference_as_percent_of_the_mean_size": 1.6, "mean_absolute_difference_in_changes_between_members_as_percent_of_their_mean_size": 1.8}, "RPBE against r²SCAN": {"on_each_member's_sign": {"agree": 4, "disagree": 0}, "on_each_pair's_order": {"agree": 6, "disagree": 0}, "mean_difference": 0.075, "mean_absolute_difference_as_percent_of_the_mean_size": 4.5, "mean_absolute_difference_in_changes_between_members_as_percent_of_their_mean_size": 13.3}}}, {"quantity": "the transverse magnetoresistance at 295 K, in 10 T and for a path of 10 nm, in %", "methods_and_checks": ["Plane-wave PAW DFT, on perfect crystals at zero pressure, some of which may really be disordered, or stable only at another pressure or temperature. The main method is r²SCAN. Every method takes the main one's 0 K lattice. The transport is semiclassical, and the scattering isn't calculated: all states are assumed to have equal paths. It's a mean over three axes at right angles, and has no lab check."], "members": [{"member": "Li2AuGa (F-43m)", "note": "In HSE06 the program warned of a possible lower state, with a gap or unpaired spins, though true metals can get that warning too. None was searched for.", "r²SCAN": 0.37, "PBEsol": 0.37, "LAK": 0.37, "HSE06": 0.38, "r²SCAN with spin–orbit coupling": 0.34}, {"member": "Li2AuGe (F-43m)", "r²SCAN": 0.64, "PBEsol": 0.67, "LAK": 0.62, "HSE06": 0.61, "r²SCAN with spin–orbit coupling": 0.57}, {"member": "Li2AuIn (F-43m)", "note": "In HSE06 the program warned of a possible lower state, with a gap or unpaired spins, though true metals can get that warning too. None was searched for.", "r²SCAN": 0.41, "PBEsol": 0.41, "LAK": 0.42, "HSE06": 0.42, "r²SCAN with spin–orbit coupling": 0.34}, {"member": "Li2AuSn (F-43m)", "r²SCAN": 0.67, "PBEsol": 0.7, "LAK": 0.65, "HSE06": 0.65, "r²SCAN with spin–orbit coupling": 0.51}, {"member": "Li2AuSb (F-43m)", "note": "In HSE06 its Fermi surface is small, so a slight shift of its bands or slight doping could change these values greatly. Its lattice has imaginary harmonic phonons at 295 K in r²SCAN, PBEsol and RPBE, of up to 3.4i meV. Whether the real crystal keeps this structure wasn't calculated.", "r²SCAN": 6.7, "PBEsol": 4.3, "LAK": 7.3, "HSE06": 15.0, "r²SCAN with spin–orbit coupling": 5.2}, {"member": "Li2AuTl (F-43m)", "note": "In HSE06 the program warned of a possible lower state, with a gap or unpaired spins, though true metals can get that warning too. None was searched for. Its lattice has imaginary harmonic phonons at 295 K in r²SCAN, PBEsol and RPBE, of up to 3.5i meV. Whether the real crystal keeps this structure wasn't calculated.", "r²SCAN": 0.29, "PBEsol": 0.28, "LAK": 0.28, "HSE06": 0.31, "r²SCAN with spin–orbit coupling": 0.24}, {"member": "Li2AuBi (F-43m)", "note": "Its lattice has imaginary harmonic phonons at 295 K in r²SCAN, PBEsol and RPBE, of up to 3.9i meV. Whether the real crystal keeps this structure wasn't calculated.", "r²SCAN": 3.7, "PBEsol": 3.3, "LAK": 3.8, "HSE06": 4.0, "r²SCAN with spin–orbit coupling": 1.8}], "agreement": {"margin": 0.01, "all methods": {"on_each_member's_sign": {"agree": 7, "disagree": 0}, "on_each_pair's_order": {"agree": 19, "disagree": 1, "too_close_to_tell": 1}}, "PBEsol against r²SCAN": {"on_each_member's_sign": {"agree": 7, "disagree": 0}, "on_each_pair's_order": {"agree": 21, "disagree": 0}, "mean_difference": -0.393, "mean_absolute_difference_as_percent_of_the_mean_size": 22.5, "mean_absolute_difference_in_changes_between_members_as_percent_of_their_mean_size": 31.2}, "LAK against r²SCAN": {"on_each_member's_sign": {"agree": 7, "disagree": 0}, "on_each_pair's_order": {"agree": 21, "disagree": 0}, "mean_difference": 0.0943, "mean_absolute_difference_as_percent_of_the_mean_size": 5.9, "mean_absolute_difference_in_changes_between_members_as_percent_of_their_mean_size": 8.1}, "HSE06 against r²SCAN": {"on_each_member's_sign": {"agree": 7, "disagree": 0}, "on_each_pair's_order": {"agree": 21, "disagree": 0}, "mean_difference": 1.23, "mean_absolute_difference_as_percent_of_the_mean_size": 68.0, "mean_absolute_difference_in_changes_between_members_as_percent_of_their_mean_size": 98.0}, "r²SCAN with spin–orbit coupling against r²SCAN": {"on_each_member's_sign": {"agree": 7, "disagree": 0}, "on_each_pair's_order": {"agree": 19, "disagree": 1, "too_close_to_tell": 1}, "mean_difference": -0.54, "mean_absolute_difference_as_percent_of_the_mean_size": 29.6, "mean_absolute_difference_in_changes_between_members_as_percent_of_their_mean_size": 32.9}}}]}